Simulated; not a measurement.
{"formula": "GaMo4Se4S4", "space_group": "F-43m", "property": "band gap and magnetic moments under pressure", "method": {"name": "r²SCAN, from cells of slightly less and more volume with the shape and atoms relaxed, at 0 K", "program": "dft", "known_error": "In our tests of r²SCAN on nine mostly stiff crystals without moments, the gap's dE/d ln V was on average 1.0 eV from the measured one and its dE/dP 7 meV per GPa, though a soft crystal's error per GPa can be many times that, and those tests say nothing of a magnet's slopes."}, "notes": ["The remaining notes are on the crystal's structure and ground state.", "r²SCAN can choose the wrong magnetic order, or give one to a crystal that really has none."], "caution": "Some of these results are doubtful; see the notes after them.", "structure": {"cell": {"a": 10.114}, "sites": [["Ga", "4a", 0, 0, 0], ["Mo", "16e", 0.4019, 0.4019, 0.4019], ["Se", "16e", 0.1359, 0.1359, 0.1359], ["S", "16e", 0.6297, 0.6297, 0.6297]], "relaxed_in": "r²SCAN", "starting_structure": "a calculated one from the Materials Project"}, "values": {"gap_slope_with_pressure_meV_per_GPa": -8.5, "gap_slope_with_log_volume_eV": 0.7, "least_direct_gap_slope_with_log_volume_eV": 0.7, "log_moment_slope_with_log_volume": 0.45, "hydrostatic_bulk_modulus_GPa": 82.0}, "ground_state": {"method": "r²SCAN", "program": "dft", "energy_above_hull_meV_per_atom": 0, "band_gap_eV": 0.36, "magnetic_order": "ferromagnetic", "kind_of_order_is_decided_in_this_method": false}, "notes_on_the_results": {"notes": ["With 1% less and more volume (steps of 0.01 in ln V), and the shape and atoms relaxed, in the same magnetic order, the pressure changes by +0.84 and −0.80 GPa, which is a bulk modulus of 82.0 GPa.", "The r²SCAN gap changes by −7 meV when squeezed and by +7 meV when stretched, so dE/d ln V is 0.70 eV and dE/dP is −8.5 meV per GPa.", "The gap stays direct, so the least direct gap has nearly the same slope.", "The integral of the spin density's size, which is 0.10 μB per atom, changes by −0.45% when squeezed and by +0.45% when stretched, so d ln m/d ln V is 0.45. The net moment doesn't change.", "Its elastic constants didn't settle whether the structure is mechanically stable, and these results are for it with its symmetry kept.", "A slope of under 1 eV in the volume is within the method's error, so even its sign is unsure.", "The remaining notes are on the crystal's structure and ground state.", "The magnetic order is undecided, since the lowest states are too close to rank with confidence.", "A distortion to a lower symmetry strains the crystal by up to 0.9% and shifts atoms by up to 0.04 Å, which is averaged out in the structure that is given.", "In r²SCAN, a gap as narrow as this crystal's is often half the real one, or less."]}, "run_times": {"this_property": ["r²SCAN relaxation in a fixed cell, 6 runs (13 atoms, 144 k-points, spin-polarised): from 20 s (1 step) to 67 s (7 steps) on 16 vCPUs (AMD EPYC), summing to 4.3 min.", "r²SCAN single point with band energies, 3 runs (13 atoms, 144 k-points, bands at 19 k-points, spin-polarised): 16 to 19 s each on 16 vCPUs (AMD EPYC), summing to 52 s.", "Together these used 83 vCPU-minutes."]}}